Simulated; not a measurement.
{"material": "amorphous SiO₂/largely crystalline HfO₂ with an oxide layer of 75% Al and 25% Ag", "family": "dipole layers between amorphous silica and largely crystalline hafnia", "design": {"dopant": "Al", "codopant": "Ag", "share": 25}, "added_cations_1e14_per_cm2": {"Ag": 1.81, "Al": 5.44}, "method": "Learned potentials made this structure. NEP89 quenched the two films, and PET-MAD relaxed them, and then, with every mass set to 25 u, melted the middle of the stack at 5000 K, held it at 3200 K for 4.5 ps, cooled it to 1400 K in 9 ps and then to 100 K, and relaxed it. r²SCAN at 500 eV (PAW, Γ point, dipole correction) then relaxed it for up to 12 steps, towards 0.12 eV/Å. Atoms tagged 0 stayed where the potentials put them, and those tagged 2 moved as one body. The undoped stacks' and crystalline oxides' values were calculated beforehand in the DFT code, with the same PAW files. A threshold shift is the vacuum step of a blank, which is the same stack with a layer of HfO₂, less this stack's.", "check_against_measurements": "This method missed its check: for six elements, differences between mean shifts were 0.32 V off, where 0.25 was allowed and predicting no change gives 0.44. That supports a large change's direction, and not its size. The other quantities are unchecked. No measured shift was compared for Ag. Measured with Al alone, in other stacks: +40 mV for each 10¹⁴/cm² (Suarez-Segovia et al., IEEE Electron Device Letters), and +0.12 V for 0.56 nm of its oxide (Zheng et al., IEEE Transactions on Electron Devices, 2022).", "limits": "There is no silicon channel, gate metal or fixed charge, and the layer was put at the interface by hand. The potentials have no explicit long-range electrostatics. PET-MAD's energies favour large dipoles more than r²SCAN's do, so it probably exaggerates differences between layers. The slab's free faces can set its gap. The melt's height is fixed by an assumed volume for each oxide, which the added thickness mostly repeats.", "note": "This is one small glass. Its step scatters from glass to glass by 0.6 to 1.2 V, depending on the layer, so only the mean of many is a prediction. A state's shares are as the DFT code divides it among the atoms, and another division would give other shares.", "zero_of_the_shifts": "The blank only adds HfO₂ to HfO₂, which should shift nothing, yet its vacuum step lies 0.26 ± 0.05 V from that of the stack with no layer, for an unknown cause. So the zero of these shifts is unsure by about that much, and those from the blank were mostly more negative than the measured ones.", "threshold_shift_of_all_cells_V": {"mean": -0.353, "standard_error": 0.078, "cells": 125, "mean_from_the_stack_with_no_layer": -0.095}, "r2SCAN": {"vacuum_step_hafnia_less_silica_eV": -0.086, "slab_gap_eV": 2.576, "highest_filled_state_shares": {"O": 0.37, "Si": 0.0, "Hf": 0.02, "Al": 0.01, "Ag": 0.6}, "lowest_empty_state_shares": {"O": 0.49, "Si": 0.1, "Hf": 0.0, "Al": 0.02, "Ag": 0.39}, "threshold_shift_V": -1.464, "largest_force_left_eV_per_angstrom": 0.101, "dopants": {"Ag": {"effective_coordination_number": 4.75, "oxygen_bond_angstrom": 2.518, "share_of_its_oxygens_on_Si": 0.64, "share_of_its_oxygens_on_Hf": 0.36}, "Al": {"effective_coordination_number": 4.27, "oxygen_bond_angstrom": 1.799, "share_of_its_oxygens_on_Si": 0.44, "share_of_its_oxygens_on_Hf": 0.44}}, "Si_O_Si_bridges": 43, "oxygens_on_one_Si": 10, "O_O_bonds": 0}, "structure_from_the_learned_potentials": {"cell_angstrom": [10.5, 10.5, 29.0], "elements": "O O Si O O O O O O O Si O O O Si Si O O Si Si O O Si Si O O Si O Si Si O Si Si Si Si Si O Si Si O Si O Si O O O O O Si O O O O O O Si O O O O O O O Si O O Si O O O O O Hf O O Hf O O O O O Hf Hf Hf O Hf O O O O Hf O O O Hf O O Hf Hf O O O O O O O Hf O O O Hf Hf Hf O O O O O O O O Hf O O O Hf Hf Hf O Hf O Hf O O Hf O O O O Hf Hf Hf O O Al Al O O O Al O Al O O Ag Al Ag O O O Al O", "tags": "010111010010110100001001011111000111000000000101000011110111110111111000211212212211112222212211112211211212211121122121221121121222211211221221111111111111111111", "positions_angstrom": [[8.918, 8.432, 8.599], [3.406, 1.054, 11.919], [9.775, 1.052, 7.366], [8.142, 10.117, 10.304], [1.727, 8.344, 13.188], [5.765, 0.149, 11.168], [4.837, 8.443, 8.197], [0.532, 9.621, 9.843], [6.283, 1.078, 8.813], [0.777, 1.049, 6.778], [3.285, 8.521, 13.721], [5.702, 6.305, 5.769], [0.751, 1.014, 11.56], [4.978, 6.632, 10.209], [7.134, 6.383, 6.641], [2.518, 4.594, 11.511], [3.78, 4.45, 5.514], [2.109, 9.531, 5.653], [1.842, 8.138, 6.495], [5.511, 2.351, 8.167], [6.911, 7.573, 14.615], [2.535, 3.349, 7.468], [4.111, 5.93, 6.165], [7.958, 3.675, 10.633], [6.579, 3.515, 7.945], [9.851, 6.871, 13.674], [0.731, 0.762, 9.955], [4.101, 4.774, 11.779], [2.001, 1.672, 12.408], [9.397, 9.107, 10.036], [4.159, 5.885, 7.788], [8.142, 3.76, 7.667], [2.794, 3.078, 9.037], [0.518, 1.597, 14.929], [5.68, 6.621, 14.175], [9.02, 3.249, 13.508], [8.94, 2.442, 7.066], [2.239, 0.499, 6.351], [9.228, 8.556, 7.009], [8.087, 7.658, 6.239], [5.133, 6.892, 8.632], [8.111, 5.044, 6.642], [3.501, 2.99, 6.203], [4.367, 2.756, 9.236], [4.866, 2.257, 6.693], [2.012, 3.248, 12.188], [2.849, 6.98, 5.846], [6.621, 4.586, 10.756], [3.508, 9.333, 8.527], [3.264, 0.193, 7.633], [6.653, 6.576, 8.183], [2.259, 8.384, 8.064], [9.67, 8.35, 11.437], [4.128, 7.184, 14.154], [1.584, 5.733, 12.178], [4.234, 10.272, 11.425], [0.204, 7.961, 6.551], [2.335, 4.374, 9.897], [7.52, 2.125, 10.731], [6.055, 6.26, 12.628], [4.154, 9.072, 12.46], [5.627, 5.35, 15.173], [8.663, 4.085, 9.178], [6.962, 0.71, 10.246], [3.467, 9.712, 10.078], [8.936, 3.752, 11.932], [5.46, 5.539, 11.345], [1.907, 1.754, 9.442], [9.736, 1.816, 13.912], [9.102, 10.183, 6.756], [2.8, 1.732, 5.421], [9.939, 0.973, 8.985], [10.279, 8.062, 23.153], [4.941, 0.103, 19.96], [9.971, 2.345, 18.499], [6.779, 2.814, 23.155], [1.556, 5.299, 19.895], [1.532, 4.108, 23.527], [3.279, 1.339, 21.766], [4.974, 8.076, 19.754], [10.277, 9.314, 21.569], [3.279, 2.813, 23.153], [5.006, 1.625, 17.716], [10.352, 9.105, 19.52], [9.106, 7.783, 16.419], [8.529, 6.373, 17.776], [8.529, 1.668, 23.579], [3.279, 6.59, 21.767], [6.78, 6.589, 21.767], [8.528, 9.357, 23.527], [8.529, 5.477, 22.054], [8.499, 10.04, 19.913], [10.28, 6.592, 21.763], [1.528, 1.666, 23.577], [1.189, 1.365, 18.149], [6.527, 5.269, 17.758], [0.597, 2.762, 16.072], [10.419, 3.966, 19.454], [3.279, 8.063, 23.154], [5.029, 1.667, 23.579], [1.484, 0.052, 19.869], [9.985, 7.268, 18.838], [10.278, 1.34, 21.767], [2.987, 2.504, 17.802], [10.113, 4.29, 14.112], [5.03, 6.917, 23.579], [5.072, 6.674, 18.357], [6.778, 9.312, 21.571], [10.278, 4.064, 21.573], [8.671, 4.901, 16.312], [6.629, 9.454, 19.32], [6.748, 3.879, 15.983], [6.78, 8.062, 23.154], [3.019, 10.465, 17.709], [5.085, 5.31, 19.909], [5.025, 4.108, 23.528], [8.526, 4.109, 23.529], [1.29, 8.203, 16.601], [6.779, 1.34, 21.767], [6.114, 10.462, 17.711], [8.531, 6.916, 23.579], [5.029, 0.227, 22.054], [7.012, 7.661, 18.336], [1.549, 2.737, 19.758], [3.279, 4.063, 21.569], [3.182, 3.865, 19.376], [6.643, 3.967, 19.365], [1.528, 0.227, 22.052], [1.771, 8.02, 19.493], [5.029, 5.477, 22.055], [5.028, 9.357, 23.527], [8.528, 0.228, 22.054], [6.779, 4.062, 21.571], [6.913, 2.73, 17.823], [3.352, 9.321, 19.432], [1.527, 9.358, 23.525], [0.224, 5.077, 17.711], [8.511, 4.956, 19.672], [3.279, 9.312, 21.57], [10.279, 2.813, 23.155], [1.602, 6.649, 18.034], [1.528, 5.478, 22.055], [1.528, 6.917, 23.579], [0.703, 0.28, 15.813], [10.468, 4.448, 15.993], [10.452, 8.441, 13.042], [9.624, 9.203, 14.429], [5.108, 2.682, 16.035], [3.315, 5.445, 17.997], [10.341, 9.242, 16.219], [3.343, 9.511, 14.963], [0.656, 5.684, 13.736], [3.637, 7.952, 17.587], [1.345, 5.49, 15.356], [3.212, 4.068, 15.668], [2.806, 9.148, 16.532], [1.717, 7.675, 10.757], [7.613, 3.303, 14.273], [1.833, 1.507, 13.973], [4.956, 2.796, 19.44], [8.624, 7.709, 14.729], [10.316, 10.087, 17.855]]}, "structure_after_r2SCAN": {"cell_angstrom": [10.5, 10.5, 29.0], "elements": "O O Si O O O O O O O Si O O O Si Si O O Si Si O O Si Si O O Si O Si Si O Si Si Si Si Si O Si Si O Si O Si O O O O O Si O O O O O O Si O O O O O O O Si O O Si O O O O O Hf O O Hf O O O O O Hf Hf Hf O Hf O O O O Hf O O O Hf O O Hf Hf O O O O O O O Hf O O O Hf Hf Hf O O O O O O O O Hf O O O Hf Hf Hf O Hf O Hf O O Hf O O O O Hf Hf Hf O O Al Al O O O Al O Al O O Ag Al Ag O O O Al O", "tags": "010111010010110100001001011111000111000000000101000011110111110111111000211212212211112222212211112211211212211121122121221121121222211211221221111111111111111111", "positions_angstrom": [[8.918, 8.432, 8.599], [3.376, 1.085, 11.93], [9.775, 1.052, 7.366], [8.126, 10.125, 10.285], [1.622, 8.357, 13.098], [5.736, 0.161, 11.17], [4.837, 8.443, 8.197], [0.53, 9.617, 9.808], [6.283, 1.078, 8.813], [0.777, 1.049, 6.778], [3.166, 8.52, 13.674], [5.702, 6.305, 5.769], [0.742, 0.972, 11.552], [4.924, 6.624, 10.192], [7.134, 6.383, 6.641], [2.432, 4.59, 11.502], [3.78, 4.45, 5.514], [2.109, 9.531, 5.653], [1.842, 8.138, 6.495], [5.511, 2.351, 8.167], [6.725, 7.639, 14.514], [2.535, 3.349, 7.468], [4.111, 5.93, 6.165], [7.898, 3.687, 10.61], [6.579, 3.515, 7.945], [9.714, 6.897, 13.624], [0.738, 0.754, 9.946], [4.017, 4.765, 11.759], [1.956, 1.675, 12.418], [9.39, 9.125, 10.02], [4.159, 5.885, 7.788], [8.142, 3.76, 7.667], [2.794, 3.078, 9.037], [0.386, 1.63, 14.872], [5.547, 6.629, 14.083], [8.859, 3.26, 13.491], [8.94, 2.442, 7.066], [2.239, 0.499, 6.351], [9.228, 8.556, 7.009], [8.087, 7.658, 6.239], [5.133, 6.892, 8.632], [8.111, 5.044, 6.642], [3.501, 2.99, 6.203], [4.367, 2.756, 9.236], [4.866, 2.257, 6.693], [1.91, 3.24, 12.148], [2.849, 6.98, 5.846], [6.528, 4.554, 10.683], [3.508, 9.333, 8.527], [3.264, 0.193, 7.633], [6.653, 6.576, 8.183], [2.259, 8.384, 8.064], [9.645, 8.343, 11.396], [3.987, 7.158, 14.04], [1.476, 5.714, 12.167], [4.199, 10.3, 11.431], [0.204, 7.961, 6.551], [2.293, 4.372, 9.877], [7.508, 2.124, 10.723], [5.997, 6.245, 12.564], [4.076, 9.097, 12.453], [5.504, 5.35, 15.049], [8.663, 4.085, 9.178], [6.943, 0.71, 10.255], [3.459, 9.742, 10.066], [8.821, 3.812, 11.931], [5.383, 5.506, 11.307], [1.912, 1.748, 9.435], [9.652, 1.848, 13.801], [9.102, 10.183, 6.756], [2.8, 1.732, 5.421], [9.939, 0.973, 8.985], [9.924, 8.206, 23.07], [4.597, 0.243, 19.852], [9.661, 2.484, 18.395], [6.424, 2.959, 23.072], [1.217, 5.43, 19.821], [1.177, 4.252, 23.444], [2.924, 1.483, 21.682], [4.645, 8.194, 19.672], [9.922, 9.458, 21.486], [2.924, 2.957, 23.07], [4.71, 1.714, 17.702], [10.007, 9.233, 19.429], [8.835, 7.85, 16.326], [8.21, 6.466, 17.697], [8.174, 1.813, 23.496], [2.924, 6.734, 21.684], [6.425, 6.733, 21.684], [8.173, 9.502, 23.444], [8.174, 5.621, 21.971], [8.154, 10.16, 19.819], [9.925, 6.736, 21.68], [1.173, 1.811, 23.494], [0.888, 1.499, 18.107], [6.2, 5.344, 17.66], [0.373, 2.784, 16.03], [10.087, 4.09, 19.384], [2.924, 8.208, 23.071], [4.674, 1.811, 23.496], [1.132, 0.18, 19.791], [9.636, 7.389, 18.757], [9.924, 1.485, 21.684], [2.696, 2.591, 17.772], [9.899, 4.338, 14.113], [4.675, 7.061, 23.496], [4.756, 6.787, 18.277], [6.423, 9.457, 21.488], [9.923, 4.208, 21.49], [8.413, 4.941, 16.271], [6.297, 9.553, 19.235], [6.528, 3.881, 15.945], [6.426, 8.206, 23.071], [2.673, 10.551, 17.636], [4.754, 5.447, 19.832], [4.67, 4.252, 23.445], [8.171, 4.253, 23.446], [0.989, 8.271, 16.511], [6.424, 1.484, 21.684], [5.791, 10.535, 17.623], [8.177, 7.061, 23.496], [4.674, 0.371, 21.971], [6.694, 7.754, 18.257], [1.216, 2.866, 19.694], [2.924, 4.208, 21.486], [2.863, 3.983, 19.318], [6.308, 4.094, 19.305], [1.173, 0.372, 21.969], [1.426, 8.155, 19.402], [4.674, 5.622, 21.972], [4.673, 9.502, 23.444], [8.173, 0.372, 21.971], [6.424, 4.206, 21.488], [6.619, 2.797, 17.816], [3.018, 9.43, 19.361], [1.172, 9.502, 23.442], [-0.059, 5.178, 17.643], [8.178, 5.086, 19.579], [2.924, 9.456, 21.487], [9.924, 2.957, 23.072], [1.298, 6.75, 17.979], [1.173, 5.622, 21.972], [1.173, 7.061, 23.496], [0.529, 0.276, 15.698], [10.231, 4.49, 15.969], [10.349, 8.457, 13.019], [9.435, 9.239, 14.327], [4.843, 2.739, 15.993], [2.998, 5.544, 17.931], [10.058, 9.318, 16.148], [3.177, 9.496, 14.92], [0.492, 5.684, 13.704], [3.31, 8.047, 17.516], [1.144, 5.517, 15.33], [3.006, 4.157, 15.626], [2.485, 9.244, 16.454], [1.688, 7.638, 10.732], [7.457, 3.236, 14.261], [1.758, 1.562, 13.986], [4.633, 2.932, 19.398], [8.437, 7.752, 14.626], [9.983, 10.198, 17.747]]}, "run_times": ["melt and quench of 2 cells with the learned potential PET-MAD, 64 runs (162 atoms): 2,179 to 6,500 s each on 4 vCPUs (AMD EPYC, Intel Xeon).", "r²SCAN relaxation, 127 runs (162 atoms): 92 to 948 s each on 16 vCPUs (AMD EPYC, Intel Xeon).", "HSE06 single point, 4 runs (162 atoms): 328 to 1,134 s each on 16 vCPUs (AMD EPYC, Intel Xeon)."]}